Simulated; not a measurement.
{"reaction": "MoCl5(OtBu) → MoCl5 + OtBu", "what": "Loss of OtBu from (tert-butoxo)pentachloromolybdenum as a radical, in the gas", "ligands": {"OtBu": "tert-butoxo"}, "about": "Each species is calculated as one uncharged molecule in vacuum, in its lowest form found, whatever its form in a real solid, liquid or vapour. Molecules are chosen to fill series, and some have never been made.", "series": ["Loss of X from MoCl5X as a radical, in the gas", "Loss of OtBu from Mo(OtBu)Z5 as a radical, in the gas"], "method": {"program": "The DFT code, in Gaussian basis sets, with all electrons and scalar relativity (X2C).", "structures": "Shapes, conformers and spins were searched with the learned potential OrbMol-v2. The lowest few of each spin were then relaxed in PBE0-D3(BJ), which also gave the harmonic vibrations. That used x2c-TZVPPall on C and H, and the energies' basis on other atoms.", "energies": "Single points on those structures, each with a search for lower electronic states, in x2c-TZVPPall (quadruple zeta from K on) with added diffuse functions, and with no counterpoise correction. Open shells are unrestricted, and so is a singlet where that lowers it. Each species has the spin that is lowest in ωB97M-V, which is the main method. ωB97M(2) is a double hybrid. Its second-order term can fail badly for a partly filled d shell, above all in the first row.", "CCSD(T)": "On restricted Hartree–Fock orbitals, in x2c-TZVPPall, plus MP2's change on going to x2c-QZVPPall with added diffuse functions. Hf to Hg instead have cc-pwCVTZ-PP and cc-pwCVQZ-PP, with core potentials. The valence is correlated, with any shells just under it, and the rest is frozen. It isn't extrapolated to a complete basis.", "thermal_terms": "An ideal gas at 1 bar, of rigid rotors with PBE0-D3(BJ)'s unscaled harmonic vibrations. The entropy of modes under about 100 cm⁻¹ is damped by Grimme's formula. Only one conformer counts, so entropies and free energies of floppy molecules are rough. All the methods share these terms, and the spin–orbit shift.", "charges_and_bond_orders": "Intrinsic charges and spin populations come from the DFT code's own form of intrinsic atomic orbitals, and bond orders are Wiberg–Mayer indices in similar orbitals.", "spin_orbit_coupling": "Its shift is that of self-consistent two-component PBE0, in a triple-zeta basis with spin–orbit core potentials on heavy atoms. A light degenerate radical has its first-order lowering instead, and a free F, Cl or Br atom has its hydride's shift plus that lowering (an atom's from the DFT code's built-in PBE atom)."}, "check_against_measurements": "This reaction counts as unchecked, as the check had too few cases like it. On 30 measured transition metals' bond enthalpies (nearly all to F, Cl or methyl, and none of them to Zr or Hf), ωB97M-V is off by a mean of 18 kJ/mol (4.8%), and passes the marks that were set beforehand.", "check_of_the_search": "Of 139 random reactions that were searched again, with 2.5 times the effort and other random starts, 0 of 263 species and 2 of 32 saddles came out over 4 kJ/mol lower. The largest fall in a barrier was 41 kJ/mol (13%). The reaction enthalpies moved by a mean of 0.1 kJ/mol (0.04%). That leaves out 1 whose repeat hadn't ended.", "doubts": ["Some of these results are doubtful; see the notes after them."], "products_less_reactants": {"enthalpy_at_298_K_kJ_per_mol": {"ωB97M-V": 172.6, "PBE0-D3(BJ)": 190.0, "r²SCAN-D4": 219.0, "ωB97M(2)": 223.4, "CCSD(T)": 213.2}, "agreement": "The 5 values agree on its sign. They span 51 kJ/mol, or 29% of ωB97M-V's.", "its_parts_kJ_per_mol": {"ωB97M-V electronic energy": 184.2, "spin–orbit shift": -2.6, "PBE0-D3(BJ) zero-point energy": -10.0, "heating to 298 K": 0.9}, "PBE0-D3(BJ)_entropy_at_298_K_J_per_mol_K": 185, "ωB97M-V_Gibbs_energy_at_1_bar_kJ_per_mol": {"298 K": 117, "500 K": 78, "700 K": 38}, "D3(BJ)_dispersion's_part_of_PBE0's_value_kJ_per_mol": 26.6}, "the_broken_bond_in_PBE0-D3(BJ)": {"ligand": "OtBu", "distances_Å": {"Mo–O": 1.775}, "bond_order": 1.23, "relaxed_force_constant_N_per_m": 504, "ligand's_intrinsic_charge_e": 0.04, "ligand's_Bader_charge_e": -0.21, "electronic_energy_to_part_the_unrelaxed_fragments_kJ_per_mol": 325, "their_relaxation_afterwards_kJ_per_mol": {"the rest": -115, "the ligand": -8}}, "ceilings_on_the_rate": {"method": "A rough ceiling, as no path was searched: the equilibrium constant, times the rate at which the two products would rejoin if every collision of hard spheres 5 Å across did so, and at most kT/h. A barrier to rejoining, a change of spin or the need to line up makes the real rate lower, perhaps by powers of ten. It's the forward rate alone, in the high-pressure limit, so a small molecule at a reactor's pressure can be far slower, and a surface far faster. The rates aren't checked against measurements, and an error of 10 kJ/mol changes one 8-fold at 300 °C. The methods share their entropies, whose error can be tenfold too, and isn't in the spread.", "200 °C": {"log10_of_the_rate_per_s": {"ωB97M-V": 0.5, "PBE0-D3(BJ)": -1.4, "r²SCAN-D4": -4.6, "ωB97M(2)": -5.1, "CCSD(T)": -4.0}, "spread_across_methods_in_powers_of_ten": 5.6, "in_ωB97M-V": {"set_by": "the products' parting", "ΔH_kJ_per_mol": 171, "log10_of_the_prefactor_of_exp(−ΔH/RT)_per_s": 19.4}}, "300 °C": {"log10_of_the_rate_per_s": {"ωB97M-V": 3.9, "PBE0-D3(BJ)": 2.3, "r²SCAN-D4": -0.4, "ωB97M(2)": -0.8, "CCSD(T)": 0.2}, "spread_across_methods_in_powers_of_ten": 4.6, "in_ωB97M-V": {"set_by": "the products' parting", "ΔH_kJ_per_mol": 170, "log10_of_the_prefactor_of_exp(−ΔH/RT)_per_s": 19.4}}, "400 °C": {"log10_of_the_rate_per_s": {"ωB97M-V": 6.2, "PBE0-D3(BJ)": 4.9, "r²SCAN-D4": 2.6, "ωB97M(2)": 2.3, "CCSD(T)": 3.1}, "spread_across_methods_in_powers_of_ten": 3.9, "in_ωB97M-V": {"set_by": "the products' parting", "ΔH_kJ_per_mol": 169, "log10_of_the_prefactor_of_exp(−ΔH/RT)_per_s": 19.4}}}, "species": [{"species": "MoCl5(OtBu)", "name": "(tert-butoxo)pentachloromolybdenum", "formula": "C4H9Cl5MoO", "spin": "singlet", "starts_relaxed": {"by the learned potential": 32, "by DFT, until clearly higher": 3}, "in_PBE0-D3(BJ)": {"bonds_to_the_centre": [{"ligand": "Cl", "count": 2, "distances_Å": {"Mo–Cl": 2.306}, "bond_order": 0.85, "relaxed_force_constant_N_per_m": 173, "ligand's_intrinsic_charge_e": -0.29}, {"ligand": "Cl", "count": 2, "distances_Å": {"Mo–Cl": 2.292}, "bond_order": 0.87, "relaxed_force_constant_N_per_m": 190, "ligand's_intrinsic_charge_e": -0.27}, {"ligand": "Cl", "count": 1, "distances_Å": {"Mo–Cl": 2.327}, "bond_order": 0.81, "relaxed_force_constant_N_per_m": 158, "ligand's_intrinsic_charge_e": -0.32}, {"ligand": "OtBu", "count": 1, "distances_Å": {"Mo–O": 1.775}, "bond_order": 1.23, "relaxed_force_constant_N_per_m": 504, "ligand's_intrinsic_charge_e": 0.04}], "angles_degrees": {"Cl–Mo–Cl": [86, 89, 91, 177], "Cl–Mo–O": [88, 91, 94, 175]}, "centre's_charge_e": {"intrinsic": 1.4, "Bader": 2.46}, "dipole_moment_D": 5.89, "highest_filled_level_eV": -8.48, "orbital_gap_eV": 3.23, "zero_point_energy_kJ_per_mol": 348.8, "entropy_at_298_K_J_per_mol_K": 539, "strongest_harmonic_infrared_bands_[cm⁻¹,km/mol]": [[375, 422], [397, 94], [1006, 503], [1187, 120], [1393, 47]], "atoms_Å": "Mo 0.000 0.000 0.000; Cl -1.315 1.589 -1.030; Cl 1.868 1.071 -0.785; Cl -1.893 -1.025 0.884; Cl 1.355 -1.502 1.106; Cl 0.001 1.302 1.883; C 0.520 -1.955 -3.486; C -0.503 -2.072 -2.370; C -0.440 -3.416 -1.667; C -1.906 -1.724 -2.834; O -0.137 -1.084 -1.398; H 0.494 -0.960 -3.930; H 1.524 -2.148 -3.110; H 0.289 -2.688 -4.259; H -1.139 -3.447 -0.833; H -0.706 -4.198 -2.380; H 0.565 -3.610 -1.293; H -1.931 -0.729 -3.279; H -2.606 -1.755 -2.000; H -2.219 -2.451 -3.585"}}, {"species": "MoCl5", "name": "molybdenum pentachloride", "formula": "Cl5Mo", "spin": "doublet", "⟨S²⟩_in_ωB97M-V": 0.757, "starts_relaxed": {"by the learned potential": 16, "by DFT, until clearly higher": 6}, "in_PBE0-D3(BJ)": {"bonds_to_the_centre": [{"ligand": "Cl", "count": 2, "distances_Å": {"Mo–Cl": 2.229}, "bond_order": 1.02, "relaxed_force_constant_N_per_m": 234, "ligand's_intrinsic_charge_e": -0.21}, {"ligand": "Cl", "count": 2, "distances_Å": {"Mo–Cl": 2.291}, "bond_order": 0.89, "relaxed_force_constant_N_per_m": 210, "ligand's_intrinsic_charge_e": -0.31}, {"ligand": "Cl", "count": 1, "distances_Å": {"Mo–Cl": 2.205}, "bond_order": 1.07, "relaxed_force_constant_N_per_m": 226, "ligand's_intrinsic_charge_e": -0.17}], "angles_degrees": {"Cl–Mo–Cl": [89, 93, 119, 121, 174]}, "centre's_charge_e": {"intrinsic": 1.2, "Bader": 2.09}, "centre's_intrinsic_spin_population": 0.89, "dipole_moment_D": 0.82, "highest_filled_level_eV": -7.73, "orbital_gap_eV": 2.44, "zero_point_energy_kJ_per_mol": 17.7, "entropy_at_298_K_J_per_mol_K": 401, "strongest_harmonic_infrared_bands_[cm⁻¹,km/mol]": [[151, 13], [180, 4], [396, 198], [429, 148], [452, 115]], "atoms_Å": "Mo 0.000 0.000 0.000; Cl -1.721 0.029 -1.417; Cl -1.262 -1.284 1.418; Cl 0.102 1.559 1.590; Cl 1.571 -1.539 -0.168; Cl 1.106 1.438 -1.401"}}, {"species": "OtBu", "name": "tert-butoxyl radical", "formula": "C4H9O", "smiles": "CC(C)(C)[O]", "spin": "doublet", "⟨S²⟩_in_ωB97M-V": 0.754}], "notes_on_the_results": {"doubts": ["ωB97M-V's reaction energy is 41 kJ/mol below CCSD(T)'s 225 (both electronic), so the main value is unsure."]}, "run_times": ["search over shapes, conformers and spins, with the learned potential OrbMol-v2, 3 runs (6 to 20 atoms): 17 to 155 s each on 4 vCPUs (AMD EPYC, Intel Xeon).", "PBE0-D3(BJ) relaxations and vibrations, in the DFT code (20 atoms): 1,001 s on 16 vCPUs (AMD EPYC).", "single points in four functionals, with PBE0's charges and bond orders, in the DFT code (20 atoms): 337 s on 16 vCPUs (AMD EPYC).", "PBE0-D3(BJ) relaxations and vibrations, in the DFT code, 2 runs (6 to 14 atoms): 50 to 1,957 s each on 4 vCPUs (AMD EPYC).", "single points in four functionals, with PBE0's charges and bond orders, in the DFT code, 2 runs (6 to 14 atoms): 85 to 144 s each on 4 vCPUs (AMD EPYC).", "PBE0 single points without and with spin–orbit coupling, in the DFT code (20 atoms): 70 s on 8 vCPUs (AMD EPYC).", "CCSD(T) in a triple-zeta basis, and MP2 in a quadruple-zeta one, in the DFT code (20 atoms): 40 s on one H200.", "PBE0 single points without and with spin–orbit coupling, in the DFT code, 2 runs (6 to 14 atoms): 50 to 94 s each on 4 vCPUs (AMD EPYC).", "CCSD(T) in a triple-zeta basis, and MP2 in a quadruple-zeta one, in the DFT code, 2 runs (6 to 14 atoms): 158 to 484 s each on 16 vCPUs (AMD EPYC).", "PBE0-D3(BJ) single points of the two unrelaxed fragments, in the DFT code (6 atoms): 31 s on 8 vCPUs (AMD EPYC)."]}